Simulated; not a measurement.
{"formula": "Bi2MnTe4", "space_group": "R-3m", "property": "the elastic constants, and the bulk, shear and Young's moduli", "method": {"name": "small strains, starting from the crystal as relaxed in rev-vdW-DF2", "program": "VASP 6.6.1", "run_in": "rev-vdW-DF2", "as_run": ["VASP strained the relaxed crystal, in rev-vdW-DF2."], "in_general": "The cell is strained slightly along each independent direction, its atoms are relaxed, and the elastic constants are read from the stresses, in the ground state's own method and magnetic order. The moduli are Hill's means for a dense polycrystal at 0 K. They say how a perfect crystal gives at first, and nothing of when it yields or breaks. Our DFT code, VASP or ABINIT gives the forces and stresses, and our own scripts fit the constants to them. Outside our DFT code they also relax the atoms, and they correct VASP's stress for its cutoff."}, "notes": ["VASP strained the relaxed crystal, in rev-vdW-DF2."], "values": {"bulk_modulus_in_GPa": 33, "shear_modulus_in_GPa": 19, "Young's_modulus_in_GPa": 48}, "structure": {"cell": {"a": 4.321, "c": 41.017}, "sites": [["Bi", "6c", 0, 0, 0.4224], ["Mn", "3a", 0, 0, 0], ["Te", "6c", 0, 0, 0.1321], ["Te", "6c", 0, 0, 0.2968]], "relaxed_in": "rev-vdW-DF2", "starting_structure": "a measured one from the Crystallography Open Database"}, "notes_on_the_results": {"notes": ["Elastic constants in GPa (atoms relaxed under strains of about 1%, x along a and y in the plane of a and b, averaged over magnetic domains): C₁₁ = 65.8, C₁₂ = 22.1, C₁₃ = 22.7, C₃₃ = 40.6, C₄₄ = 23.3, C₁₄ = 8.9.", "A polycrystal, by Hill's mean: bulk modulus 33.3 GPa, shear modulus 19.0 GPa, Young's modulus 47.8 GPa, Poisson's ratio 0.26."]}, "run_times": {"this_calculation": ["The learned potential PET-OMat, finite-difference Hessian to precondition DFT's relaxation, 9 runs (14 atoms): 11 to 12 s each on 4 vCPUs (AMD EPYC), summing to 1.7 min.", "VASP, rev-vdW-DF2 relaxation in a fixed cell for the elastic constants, 9 runs (14 atoms, 120 k-points, spin-polarised): from 11 min (3 steps) to 44 min (4 steps) on 16 vCPUs, summing to 3.2 h.", "VASP, rev-vdW-DF2 single point for the elastic constants (14 atoms, 120 k-points, spin-polarised): 20 min on 16 vCPUs (Intel Xeon).", "Together these used 57 vCPU-hours."]}}